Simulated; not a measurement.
{"formula": "Li4Pa3HfSe8", "space_group": "R-3m", "property": "relaxed structure and formation energy", "method": {"name": "r²SCAN", "program": "dft", "known_error": "On compounds of Pa to Cm in our tests, with or without rVV10, it missed over 50 measured formation enthalpies by 0.07 to 0.08 eV per atom and 147 volumes by 2.2% on average. Its competing phases and elements may have used any of our builds. Put on one zero, their energies agreed within 0.13 meV per atom in nine of ten, but about one magnetic run in fifty ended in another state."}, "notes": ["A learned potential took the relaxation's first steps, and DFT finished it. No distortion of lower symmetry was looked for, except any that an order of spins or orbitals brings, so the crystal may be unstable against one.", "The values with spin–orbit coupling rest on a further run, with no atom moved and the spins started along c. All the others leave it out. With Pa to Cm we haven't tested the coupling's effect on the formation energy against measurement, and it can differ much between functionals and between programs.", "The hull is built from a list of measured and predicted phases of these elements, in the same method. Most of those were relaxed by a learned potential and then loosely by DFT, which in a few left the potential's cell as it was.", "In our tests the cohesive energies of 22 transition metals missed by 0.4 eV per atom on average, and a compound carries its elements' errors in proportion.", "In our tests the cohesive energies of Th to Cm missed by up to 1 eV per atom.", "A label such as Li1 counts that element's sites, in the structure's order.", "Our list of phases has no other structure of this formula, so none was compared.", "Few compounds of Pa have been made, so a missing competing phase is likelier than usual.", "A partly filled 5f shell has several states in r²SCAN, and a calculation can end in one that is up to 0.1 eV per atom above the lowest, with another gap and another ranking of the magnetic orders. In our tests, r²SCAN's volumes for metals with moments on uranium, plutonium or americium ran from 6% too small to 15% too large.", "Protactinium has no stable isotope, so this crystal is radioactive.", "r²SCAN can give a metal moments that are too large, or that the real one lacks, and can choose the wrong order."], "caution": "Some of these results are doubtful; see the notes after them.", "values": {"formation_energy_eV_per_atom": -1.476, "energy_above_hull_meV_per_atom": 44, "cohesive_energy_eV_per_atom": 4.73, "band_gap_eV": 0.0, "states_at_fermi_level_per_eV_per_atom": 0.34, "unenhanced_sommerfeld_coefficient_mJ_per_K2_per_mol_of_atoms": 0.8, "density_g_per_cm3": 7.03, "volume_Å3_per_atom": 22.59, "magnetic_order": "antiferromagnetic", "kind_of_order_is_decided_in_this_method": true, "net_moment_μB_per_formula_unit": 0.0, "formation_energy_with_spin_orbit_eV_per_atom": -1.471, "band_gap_with_spin_orbit_eV": 0.0, "states_at_fermi_level_with_spin_orbit_per_eV_per_atom": 0.37, "dimensions_of_bonding": 3, "is_polar": false, "nearest_neighbours_Å": {"Hf–Se": 2.75, "Li–Se": 2.75, "Pa–Se": 2.9}, "neighbours": {"Li1": "6 Se at 2.91 Å [LiSe₆ octahedron]", "Li2": "6 Se (2 at 2.75 and 4 at 2.76 Å) [LiSe₆ octahedron, angles 85 to 95°]", "Pa": "6 Se (4 at 2.90 and 2 at 2.91 Å) [PaSe₆ octahedron, angles 86 to 94°]", "Hf": "6 Se at 2.75 Å [HfSe₆ octahedron, angles 85 to 95°]", "Se1": "3 Li at 2.75 Å and 3 Pa at 2.91 Å", "Se2": "1 Hf at 2.75 Å, 3 Li (2 at 2.76 and 1 at 2.91 Å) and 2 Pa at 2.90 Å"}, "shortest_distances_of_other_pairs_Å": {"Li–Li": 3.94, "Pa–Pa": 3.94, "Pa–Hf": 3.94}, "lowest_mixture_of_other_formulas": [{"formula": "Pa2Se3", "space_group": "Pnma", "share_of_atoms": 0.469, "formation_energy_eV_per_atom": -1.596, "structure_is_by_analogy": true}, {"formula": "Li2Se", "space_group": "Fm-3m", "share_of_atoms": 0.281, "formation_energy_eV_per_atom": -1.429, "structure_is_from": "the Materials Project"}, {"formula": "Li2HfSe3", "space_group": "C2/m", "share_of_atoms": 0.188, "formation_energy_eV_per_atom": -1.529, "structure_is_from": "Alexandria"}, {"formula": "HfSe", "space_group": "P-6m2", "share_of_atoms": 0.062, "formation_energy_eV_per_atom": -1.331, "structure_is_by_analogy": true}], "energy_above_that_mixture_meV_per_atom": 44}, "structure": {"cell": {"a": 7.887, "c": 20.127}, "sites": [["Li", "3a", 0, 0, 0], ["Li", "9e", 0.5, 0, 0], ["Pa", "9d", 0.5, 0, 0.5], ["Hf", "3b", 0, 0, 0.5], ["Se", "6c", 0, 0, 0.257], ["Se", "18h", 0.1577, 0.8423, 0.5849]], "relaxed_in": "r²SCAN", "before_relaxation": {"source": "a calculated one from the Alexandria database", "space_group": "R-3m", "cell": {"a": 7.783, "c": 20.279}, "sites": [["Li", "3a", 0, 0, 0], ["Li", "9e", 0.5, 0, 0], ["Pa", "9d", 0.5, 0, 0.5], ["Hf", "3b", 0, 0, 0.5], ["Se", "6c", 0, 0, 0.2572], ["Se", "18h", 0.1592, 0.8408, 0.5858]]}}, "notes_on_the_results": {"notes": ["The states at the Fermi level are averaged over about 0.1 eV. Its bands overlap so little that this average may be what gives it most of them, so they and the Sommerfeld coefficient are only rough.", "Through its 6 Se, Li1 shares edges with 6 Li and 6 Pa, and corners with 6 Hf. Through its 6 Se, Li2 shares edges with 6 Li, 4 Pa and 2 Hf, and corners with 6 Pa. Through its 6 Se, Pa shares edges with 6 Li, 4 Pa and 2 Hf, and corners with 6 Li. Through its 6 Se, Hf shares edges with 6 Li and 6 Pa, and corners with 6 Li.", "The formation energy is relative to bcc Li, tetragonal Pa, hcp Hf and trigonal Se.", "The moments on protactinium are the spins alone, without the orbital moment, which opposes the spin and is usually as large or larger. The real moments on protactinium, and their order, may be quite different, and in many such metals they vanish.", "Any gap is under 0.05 eV, as the valence and conduction bands touch or nearly do. DFT can miss strong correlation in the 5f bands of protactinium, so the real states at the Fermi level may be quite different."]}, "run_times": {"relaxation_and_ground_state": ["The learned potential PET-MAD, first guess at the structure, which DFT may not use (16 atoms): 9 s on 4 vCPUs (AMD EPYC).", "r²SCAN single point, 2 runs (16 atoms): 26 s (5×5×5 k-mesh, light settings) and 36 s (3×3×3 k-mesh, spin-polarised) on 4 vCPUs (Intel Xeon).", "r²SCAN single point, 15 runs (spin-polarised): from 7 s (16 atoms, 128 k-points, light settings) to 2.7 min (32 atoms, 64 k-points, light settings) on 16 vCPUs, summing to 14 min.", "r²SCAN relaxation, 2 runs (spin-polarised): 18 s (16 atoms, 5×5×5 k-mesh, 6 steps) and 3.8 min (32 atoms, 392 k-points, 4 steps) on 16 vCPUs.", "r²SCAN single point with band energies (32 atoms, 392 k-points, bands at 56 k-points, spin-polarised): 69 s on 16 vCPUs (AMD EPYC).", "r²SCAN single point with density of states (32 atoms, 32 k-points, 256-point k-mesh for the density of states, spin-polarised): 61 s on 16 vCPUs (Intel Xeon).", "r²SCAN+SOC single point with density of states (32 atoms, 32 k-points, 256-point k-mesh for the density of states): 5.1 min on 16 vCPUs (Intel Xeon).", "Together these used 6.8 vCPU-hours."]}}